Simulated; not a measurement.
{"material": "amorphous SiO₂/largely crystalline HfO₂ with an oxide layer of 50% Mo and 50% Y", "family": "dipole layers between amorphous silica and largely crystalline hafnia", "design": {"dopant": "Y", "codopant": "Mo", "share": 50}, "added_cations_1e14_per_cm2": {"Mo": 3.63, "Y": 3.63}, "method": "Learned potentials made this structure. NEP89 quenched the two films, and PET-MAD relaxed them, and then, with every mass set to 25 u, melted the middle of the stack at 5000 K, held it at 3200 K for 4.5 ps, cooled it to 1400 K in 9 ps and then to 100 K, and relaxed it. r²SCAN at 500 eV (PAW, Γ point, dipole correction) then relaxed it for up to 12 steps, towards 0.12 eV/Å. Atoms tagged 0 stayed where the potentials put them, and those tagged 2 moved as one body. The undoped stacks' and crystalline oxides' values were calculated beforehand in the DFT code, with the same PAW files. A threshold shift is the vacuum step of a blank, which is the same stack with a layer of HfO₂, less this stack's.", "check_against_measurements": "This method missed its check: for six elements, differences between mean shifts were 0.32 V off, where 0.25 was allowed and predicting no change gives 0.44. That supports a large change's direction, and not its size. The other quantities are unchecked. No measured shift was compared for Mo. Measured with Y alone, in other stacks: −0.14 V for 0.1 nm of its oxide, and −0.22 V for 0.7 nm (Zheng et al., IEEE Transactions on Electron Devices, 2022).", "limits": "There is no silicon channel, gate metal or fixed charge, and the layer was put at the interface by hand. The potentials have no explicit long-range electrostatics. PET-MAD's energies favour large dipoles more than r²SCAN's do, so it probably exaggerates differences between layers. The slab's free faces can set its gap. The melt's height is fixed by an assumed volume for each oxide, which the added thickness mostly repeats.", "note": "This is one small glass. Its step scatters from glass to glass by 0.6 to 1.2 V, depending on the layer, so only the mean of many is a prediction. A state's shares are as the DFT code divides it among the atoms, and another division would give other shares.", "zero_of_the_shifts": "The blank only adds HfO₂ to HfO₂, which should shift nothing, yet its vacuum step lies 0.26 ± 0.05 V from that of the stack with no layer, for an unknown cause. So the zero of these shifts is unsure by about that much, and those from the blank were mostly more negative than the measured ones. This layer's mean shift is negative from the blank and positive from the stack with no layer, so the calculation doesn't show which way it moves a threshold.", "threshold_shift_of_all_cells_V": {"mean": -0.226, "standard_error": 0.074, "cells": 128, "mean_from_the_stack_with_no_layer": 0.039}, "r2SCAN": {"vacuum_step_hafnia_less_silica_eV": -0.695, "slab_gap_eV": 1.308, "highest_filled_state_shares": {"Si": 0.0, "O": 0.93, "Hf": 0.02, "Mo": 0.02, "Y": 0.03}, "lowest_empty_state_shares": {"Si": 0.02, "O": 0.38, "Hf": 0.0, "Mo": 0.59, "Y": 0.01}, "threshold_shift_V": -0.701, "largest_force_left_eV_per_angstrom": 0.056, "dopants": {"Mo": {"effective_coordination_number": 4.18, "oxygen_bond_angstrom": 1.811, "share_of_its_oxygens_on_Si": 0.37, "share_of_its_oxygens_on_Hf": 0.26}, "Y": {"effective_coordination_number": 5.16, "oxygen_bond_angstrom": 2.281, "share_of_its_oxygens_on_Si": 0.35, "share_of_its_oxygens_on_Hf": 0.4}}, "Si_O_Si_bridges": 42, "oxygens_on_one_Si": 12, "O_O_bonds": 0}, "structure_from_the_learned_potentials": {"cell_angstrom": [10.5, 10.5, 30.0], "elements": "Si O O Si O O O O O O O O O O Si O O O O Si O Si O Si O O O Si O O Si O Si Si O O O O O Si O O Si Si Si Si Si O O O O O O Si Si O O O Si Si Si Si O O O O O O Si Si O O O O Hf O O Hf Hf O O Hf O O O O O Hf Hf O O Hf Hf O O Hf O O O O O Hf O O O Hf Hf Hf O O Hf O O O Hf O O O O O O O O Hf O Hf Hf Hf Hf O O O O O O O O Hf Hf Hf Hf O O O O O O O Mo Y O O Y O O O O O O O Mo Mo Y O O O Y O O Mo", "tags": "10011111001101001000000010101101100110010001010000011001001111001111100122122122222111111222112121112121222112121222112211221121211122121222111111111111111111111111111111", "positions_angstrom": [[5.382, 5.173, 9.89], [6.033, 1.217, 6.301], [3.886, 8.082, 8.617], [2.983, 3.259, 11.051], [6.78, 4.419, 14.213], [1.078, 6.563, 11.823], [10.11, 0.565, 9.834], [6.873, 4.847, 10.446], [4.447, 2.524, 8.028], [1.002, 2.716, 5.265], [7.846, 3.078, 12.039], [9.479, 4.962, 11.61], [8.086, 0.843, 7.987], [1.617, 7.982, 9.81], [3.244, 1.565, 8.558], [6.092, 9.52, 7.834], [3.087, 2.461, 12.453], [9.304, 9.105, 8.036], [6.905, 5.936, 6.03], [1.547, 9.244, 5.868], [5.449, 5.414, 8.28], [9.769, 4.477, 8.497], [0.288, 3.91, 7.397], [2.596, 6.413, 5.991], [7.338, 0.551, 16.584], [10.462, 9.365, 5.589], [7.945, 9.651, 10.22], [6.982, 0.121, 7.004], [8.828, 7.976, 12.307], [4.244, 4.112, 10.47], [2.14, 1.703, 5.879], [8.869, 0.239, 12.461], [4.81, 7.981, 11.252], [4.805, 9.402, 8.804], [7.857, 9.764, 5.935], [8.933, 3.511, 9.52], [6.163, 8.063, 12.163], [8.753, 5.523, 7.807], [1.642, 5.239, 5.393], [6.978, 3.0, 13.419], [5.622, 3.816, 6.129], [9.032, 7.354, 5.972], [8.516, 5.862, 6.243], [3.556, 1.917, 16.485], [4.952, 2.414, 6.477], [4.147, 1.783, 13.539], [9.152, 8.893, 6.401], [4.192, 6.049, 5.972], [2.104, 0.169, 5.327], [2.278, 7.878, 5.286], [9.487, 4.816, 5.382], [2.712, 1.994, 10.024], [0.243, 5.401, 9.45], [5.515, 5.344, 6.644], [2.284, 7.912, 8.369], [5.114, 9.344, 10.382], [2.138, 6.531, 7.546], [2.01, 1.713, 7.515], [8.949, 10.362, 9.025], [0.483, 5.282, 11.04], [1.765, 7.991, 11.431], [8.259, 4.127, 10.894], [3.814, 0.082, 8.395], [1.738, 9.137, 7.472], [1.571, 4.056, 11.221], [4.059, 0.209, 13.611], [4.953, 6.577, 10.517], [7.808, 1.916, 14.302], [8.246, 0.394, 13.999], [0.465, 4.179, 5.807], [3.65, 2.209, 5.53], [5.412, 6.945, 14.468], [7.391, 10.116, 24.669], [2.143, 3.104, 24.686], [7.855, 8.39, 20.596], [2.144, 10.109, 24.674], [4.587, 6.602, 24.735], [2.564, 8.535, 20.624], [6.016, 3.105, 23.195], [9.831, 3.108, 24.732], [7.391, 3.112, 24.663], [0.771, 10.11, 23.203], [9.832, 6.612, 24.726], [9.057, 1.472, 18.958], [8.91, 10.207, 20.777], [10.349, 10.055, 17.271], [1.073, 10.055, 21.084], [5.45, 6.534, 19.058], [7.724, 4.794, 20.609], [2.143, 6.612, 24.685], [4.587, 3.099, 24.73], [0.773, 3.111, 23.212], [2.364, 4.78, 20.619], [8.858, 3.069, 20.907], [10.156, 4.859, 22.917], [4.93, 3.188, 19.299], [2.179, 8.357, 22.723], [1.13, 1.441, 19.244], [4.036, 3.072, 17.487], [1.118, 4.7, 19.065], [7.428, 8.359, 22.718], [10.297, 6.396, 19.188], [10.154, 8.361, 22.911], [1.313, 6.67, 20.821], [2.182, 4.862, 22.73], [8.686, 8.36, 24.3], [3.435, 1.352, 24.308], [7.601, 1.348, 20.62], [6.412, 10.108, 20.848], [7.429, 4.867, 22.714], [2.639, 1.275, 20.644], [4.586, 10.102, 24.733], [8.877, 6.541, 20.756], [9.832, 10.11, 24.726], [8.682, 1.36, 24.297], [7.426, 1.36, 22.711], [3.532, 3.121, 20.829], [6.278, 6.601, 20.982], [10.155, 1.363, 22.913], [4.9, 1.353, 22.911], [9.393, 8.381, 19.099], [7.888, 6.811, 15.69], [4.905, 4.856, 22.92], [3.435, 8.352, 24.308], [1.022, 3.188, 21.144], [1.4, 8.482, 16.941], [8.683, 4.859, 24.3], [10.41, 10.231, 19.365], [6.017, 10.105, 23.2], [6.432, 4.7, 19.104], [9.65, 2.046, 16.558], [1.618, 8.97, 18.88], [2.179, 1.364, 22.723], [4.903, 8.353, 22.917], [6.032, 8.964, 16.683], [7.393, 6.611, 24.679], [0.186, 6.974, 17.297], [0.774, 6.61, 23.208], [6.022, 6.606, 23.205], [3.438, 4.853, 24.313], [10.357, 3.091, 19.52], [1.355, 9.82, 15.31], [5.599, 5.887, 16.948], [3.954, 5.225, 19.521], [1.863, 1.726, 16.42], [3.13, 8.028, 16.314], [6.275, 3.044, 21.085], [9.172, 10.189, 15.091], [6.417, 5.898, 15.388], [5.151, 9.949, 18.648], [3.63, 10.073, 21.048], [9.135, 4.731, 18.986], [4.535, 9.211, 15.192], [3.883, 2.471, 14.984], [4.143, 1.27, 19.324], [3.346, 8.004, 11.915], [0.354, 1.455, 14.029], [6.991, 9.876, 13.662], [7.226, 3.415, 16.695], [6.845, 8.131, 18.877], [7.929, 1.998, 17.318], [0.444, 0.822, 15.681], [0.474, 0.736, 11.791], [6.615, 1.776, 18.822], [1.09, 9.301, 12.017], [4.104, 8.012, 19.385], [8.142, 8.785, 16.864], [5.566, 2.381, 12.99], [4.126, 0.412, 16.721], [7.684, 9.131, 11.978]]}, "structure_after_r2SCAN": {"cell_angstrom": [10.5, 10.5, 30.0], "elements": "Si O O Si O O O O O O O O O O Si O O O O Si O Si O Si O O O Si O O Si O Si Si O O O O O Si O O Si Si Si Si Si O O O O O O Si Si O O O Si Si Si Si O O O O O O Si Si O O O O Hf O O Hf Hf O O Hf O O O O O Hf Hf O O Hf Hf O O Hf O O O O O Hf O O O Hf Hf Hf O O Hf O O O Hf O O O O O O O O Hf O Hf Hf Hf Hf O O O O O O O O Hf Hf Hf Hf O O O O O O O Mo Y O O Y O O O O O O O Mo Mo Y O O O Y O O Mo", "tags": "10011111001101001000000010101101100110010001010000011001001111001111100122122122222111111222112121112121222112121222112211221121211122121222111111111111111111111111111111", "positions_angstrom": [[5.438, 5.187, 9.897], [6.033, 1.217, 6.301], [3.886, 8.082, 8.617], [3.057, 3.265, 11.076], [7.13, 4.316, 14.133], [1.137, 6.508, 11.816], [10.142, 0.554, 9.804], [6.896, 4.733, 10.458], [4.447, 2.524, 8.028], [1.002, 2.716, 5.265], [8.074, 2.928, 11.964], [9.5, 4.954, 11.578], [8.086, 0.843, 7.987], [1.614, 7.954, 9.804], [3.244, 1.565, 8.558], [6.092, 9.52, 7.834], [3.339, 2.473, 12.445], [9.304, 9.105, 8.036], [6.905, 5.936, 6.03], [1.547, 9.244, 5.868], [5.449, 5.414, 8.28], [9.769, 4.477, 8.497], [0.288, 3.91, 7.397], [2.596, 6.413, 5.991], [7.808, 0.448, 16.488], [10.462, 9.365, 5.589], [7.963, 9.683, 10.239], [6.982, 0.121, 7.004], [8.866, 7.863, 12.159], [4.241, 4.196, 10.454], [2.14, 1.703, 5.879], [9.029, 0.123, 12.456], [4.879, 8.016, 11.255], [4.805, 9.402, 8.804], [7.857, 9.764, 5.935], [8.959, 3.474, 9.476], [6.163, 8.211, 12.234], [8.753, 5.523, 7.807], [1.642, 5.239, 5.393], [7.251, 2.881, 13.372], [5.622, 3.816, 6.129], [9.032, 7.354, 5.972], [8.516, 5.862, 6.243], [3.961, 1.811, 16.431], [4.952, 2.414, 6.477], [4.419, 1.73, 13.48], [9.152, 8.893, 6.401], [4.192, 6.049, 5.972], [2.104, 0.169, 5.327], [2.278, 7.878, 5.286], [9.487, 4.816, 5.382], [2.752, 2.004, 10.034], [0.282, 5.354, 9.454], [5.515, 5.344, 6.644], [2.284, 7.912, 8.369], [5.117, 9.376, 10.371], [2.138, 6.531, 7.546], [2.01, 1.713, 7.515], [8.954, 10.365, 9.026], [0.523, 5.23, 11.048], [1.812, 7.938, 11.422], [8.318, 4.063, 10.869], [3.814, 0.082, 8.395], [1.738, 9.137, 7.472], [1.604, 3.994, 11.266], [4.344, 0.154, 13.535], [5.178, 6.638, 10.507], [8.094, 1.814, 14.258], [8.53, 0.277, 14.048], [0.465, 4.179, 5.807], [3.65, 2.209, 5.53], [5.859, 6.853, 14.455], [7.984, 9.94, 24.58], [2.736, 2.929, 24.597], [8.418, 8.208, 20.51], [2.736, 9.934, 24.585], [5.179, 6.426, 24.646], [3.046, 8.342, 20.51], [6.608, 2.929, 23.105], [10.423, 2.933, 24.643], [7.983, 2.936, 24.573], [1.363, 9.934, 23.113], [10.425, 6.436, 24.637], [9.586, 1.298, 18.858], [9.462, 10.036, 20.681], [10.83, 9.894, 17.166], [1.623, 9.882, 20.982], [5.988, 6.368, 18.996], [8.291, 4.622, 20.519], [2.736, 6.436, 24.595], [5.179, 2.924, 24.641], [1.365, 2.936, 23.122], [2.91, 4.598, 20.536], [9.429, 2.894, 20.812], [10.748, 4.684, 22.828], [5.462, 3.049, 19.227], [2.772, 8.182, 22.633], [1.68, 1.26, 19.14], [4.454, 2.944, 17.457], [1.67, 4.516, 18.977], [8.02, 8.184, 22.628], [10.854, 6.206, 19.073], [10.747, 8.185, 22.822], [1.866, 6.489, 20.741], [2.775, 4.686, 22.64], [9.278, 8.184, 24.21], [4.028, 1.177, 24.218], [8.157, 1.182, 20.534], [6.962, 9.949, 20.775], [8.022, 4.692, 22.624], [3.182, 1.112, 20.55], [5.179, 9.926, 24.644], [9.45, 6.367, 20.655], [10.425, 9.934, 24.636], [9.275, 1.184, 24.207], [8.019, 1.185, 22.622], [4.085, 2.956, 20.764], [6.856, 6.432, 20.907], [10.747, 1.187, 22.823], [5.492, 1.177, 22.822], [9.915, 8.203, 18.996], [8.332, 6.695, 15.635], [5.497, 4.68, 22.83], [4.028, 8.176, 24.219], [1.586, 2.994, 21.04], [1.865, 8.325, 16.801], [9.275, 4.684, 24.21], [10.937, 10.061, 19.252], [6.609, 9.93, 23.111], [6.988, 4.549, 19.024], [10.12, 1.912, 16.476], [2.113, 8.774, 18.754], [2.772, 1.189, 22.634], [5.496, 8.178, 22.828], [6.471, 8.871, 16.685], [7.985, 6.435, 24.589], [0.744, 6.761, 17.192], [1.366, 6.435, 23.118], [6.614, 6.43, 23.116], [4.031, 4.677, 24.224], [10.909, 2.912, 19.414], [1.756, 9.68, 15.165], [6.052, 5.746, 16.905], [4.513, 5.047, 19.468], [2.274, 1.59, 16.323], [3.606, 7.944, 16.171], [6.848, 2.886, 21.003], [9.594, 10.086, 15.009], [6.856, 5.785, 15.344], [5.586, 9.762, 18.691], [4.18, 9.874, 20.82], [9.682, 4.552, 18.879], [5.015, 9.184, 15.139], [4.257, 2.414, 14.938], [4.708, 1.15, 19.262], [3.399, 7.92, 11.861], [0.718, 1.355, 13.922], [7.273, 9.742, 13.806], [7.732, 3.311, 16.616], [7.358, 7.978, 18.816], [8.407, 1.882, 17.247], [0.871, 0.68, 15.562], [0.594, 0.699, 11.734], [7.159, 1.666, 18.756], [1.164, 9.254, 12.014], [4.592, 7.779, 19.316], [8.554, 8.652, 16.837], [5.84, 2.296, 12.908], [4.551, 0.32, 16.654], [7.783, 9.108, 11.99]]}, "run_times": ["melt and quench of 2 cells with the learned potential PET-MAD, 64 runs (170 atoms): 2,051 to 5,493 s each on 4 vCPUs (AMD EPYC, Intel Xeon).", "r²SCAN relaxation, 128 runs (170 atoms): 131 to 1,350 s each on 16 vCPUs (AMD EPYC, Intel Xeon).", "HSE06 single point, 4 runs (170 atoms): 487 to 845 s each on 16 vCPUs (AMD EPYC, Intel Xeon)."]}